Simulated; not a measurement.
{"formula": "RbNaMg2Br6", "space_group": "C2/c", "property": "electric field gradients and quadrupole couplings", "method": {"name": "r²SCAN+rVV10", "program": "dft", "known_error": "In our tests on 74 crystals, 83 quadrupole couplings of various elements lay typically 10% from the measured ones, and within 25% four times in five, though small ones can be far off."}, "notes": ["The gradients are for atoms at rest. Vzz is the tensor's principal value of largest size. A coupling is the size of eQVzz/h, for the isotope's tabulated quadrupole moment Q (Stone, IAEA, INDC(NDS)-0833, 2021). A site's number counts its element's sites in the structure's order.", "The remaining notes are on the crystal's structure and ground state.", "The gap of a halide in r²SCAN+rVV10 is typically 25 to 35% too narrow, by our tests."], "caution": "Some of these results are doubtful; see the notes after them.", "structure": {"cell": {"a": 13.782, "b": 13.962, "c": 7.179, "beta": 97.31}, "sites": [["Rb", "4e", 0, 0.0963, 0.25], ["Na", "4e", 0, 0.7204, 0.25], ["Mg", "8f", 0.1933, 0.4165, 0.2847], ["Br", "8f", 0.118, 0.2819, 0.1041], ["Br", "8f", 0.127, 0.1049, 0.6804], ["Br", "8f", 0.142, 0.4274, 0.6141]], "relaxed_in": "r²SCAN+rVV10", "starting_structure": "a calculated one from the Alexandria database"}, "values": {"sites": {"Rb": {"Vzz_1e21_V_per_m2": 2.63, "asymmetry": 0.9, "isotope": "87Rb", "quadrupole_coupling_size_MHz": 8.5, "highest_NQR_line_MHz": 4.79}, "Na": {"Vzz_1e21_V_per_m2": -0.94, "asymmetry": 0.07, "isotope": "23Na", "quadrupole_coupling_size_MHz": 2.37, "highest_NQR_line_MHz": 1.19}, "Mg": {"Vzz_1e21_V_per_m2": -0.78, "asymmetry": 0.99, "isotope": "25Mg", "quadrupole_coupling_size_MHz": 3.77, "highest_NQR_line_MHz": 1.0}, "Br1": {"Vzz_1e21_V_per_m2": 15.2, "asymmetry": 0.47, "Vzz_axis": "towards a neighbouring Mg", "isotope": "79Br", "quadrupole_coupling_size_MHz": 114, "highest_NQR_line_MHz": 58.9}, "Br2": {"Vzz_1e21_V_per_m2": 13.2, "asymmetry": 0.19, "Vzz_axis": "towards a neighbouring Mg", "isotope": "79Br", "quadrupole_coupling_size_MHz": 98.4, "highest_NQR_line_MHz": 49.5}, "Br3": {"Vzz_1e21_V_per_m2": -15.6, "asymmetry": 0.7, "Vzz_axis": "at 87° to its shortest bond (to Mg)", "isotope": "79Br", "quadrupole_coupling_size_MHz": 116, "highest_NQR_line_MHz": 62.7}}}, "ground_state": {"method": "r²SCAN+rVV10", "program": "dft", "energy_above_hull_meV_per_atom": 96, "magnetic_order": "none"}, "notes_on_the_results": {"notes": ["By Löwdin's projections, Br1's p orbital along the axis of Vzz holds 1.85 electrons, and the two across it 1.96 each on average; Br2's p orbital along the axis of Vzz holds 1.86 electrons, and the two across it 1.95 each on average; Br3's p orbital along the axis of Vzz holds 1.98 electrons, and the two across it 1.88 each on average. These counts move charge from anions to cations, so they compare only between sites with like neighbours, and to about 0.03 electron. In our tests an imbalance of under 0.2 electron followed the gradient poorly.", "Where the asymmetry is near 1, Vzz's sign and axis say little."]}, "run_times": {"this_property": ["r²SCAN+rVV10 single point with electric field gradients (20 atoms, 75 k-points): 16 s on 16 vCPUs (Intel Xeon).", "r²SCAN+rVV10 single point (20 atoms, 75 k-points): 22 s on 16 vCPUs (Intel Xeon).", "Together these used 10 vCPU-minutes."]}}